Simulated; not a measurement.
{"formula": "Rh2VSn", "space_group": "I4/mmm", "property": "electric field gradients and quadrupole couplings", "method": {"name": "r²SCAN", "program": "dft", "known_error": "In our tests on 74 crystals, none a known magnet or with a U, 83 quadrupole couplings lay typically 10% from the measured ones, but small ones can be far off, and in four salts with nearly degenerate d orbitals Fe's Mössbauer splittings were mostly 1.6 to 3 times too large."}, "notes": ["The gradients are for atoms at rest. Vzz is the tensor's principal value of largest size. A coupling is the size of eQVzz/h, for the isotope's tabulated quadrupole moment Q (Stone, IAEA, INDC(NDS)-0833, 2021).", "Spin–orbit coupling is left out, which can move the gradients at and beside Sn. In our tests it moved some heavy elements' by next to nothing, and Bi's in Bi₂Se₃ by over half.", "The gradients are those of the magnetic state, whose order, uneven filling of the orbitals or slight distortion can give a site a gradient or an asymmetry that the structure's symmetry forbids. Where it makes a site's atoms differ, the largest is given. An NQR line leaves out the hyperfine field of that order, which would split it.", "The remaining notes are on the crystal's structure and ground state.", "r²SCAN can give a metal moments that are too large, or that the real one lacks, and can choose the wrong order."], "caution": "Some of these results are doubtful; see the notes after them.", "structure": {"cell": {"a": 4.121, "c": 7.176}, "sites": [["Rh", "4d", 0, 0.5, 0.25], ["V", "2a", 0, 0, 0], ["Sn", "2b", 0, 0, 0.5]], "relaxed_in": "r²SCAN", "starting_structure": "a measured one from the Crystallography Open Database"}, "values": {"sites": {"Rh": {"Vzz_1e21_V_per_m2": 3.19, "asymmetry": 0.03}, "V": {"Vzz_1e21_V_per_m2": -0.52, "asymmetry": 0.0, "Vzz_axis": "along c", "isotope": "51V", "quadrupole_coupling_size_MHz": 0.652, "highest_NQR_line_MHz": 0.14}, "Sn": {"Vzz_1e21_V_per_m2": -0.7, "asymmetry": 0.0}}}, "ground_state": {"method": "r²SCAN", "program": "dft", "energy_above_hull_meV_per_atom": 0, "magnetic_order": "antiferromagnetic"}, "notes_on_the_results": {"notes": ["At V, a coarser mesh of k-points changes the gradient by 8%.", "By Löwdin's projections, V's d orbitals hold 3.77 electrons, and dxy + dx²−y² − (dxz + dyz)/2 − dz² is +0.03, with z along the axis of Vzz. These counts move charge from anions to cations, so they compare only between sites with like neighbours, and to about 0.03 electron. A positive imbalance makes Vzz more positive, but uneven p orbitals, which aren't counted, often outweigh it.", "At Rh and Sn, a coarser mesh of k-points may change the gradient by up to a quarter, or by 0.04 × 10²¹ V/m² where it is small.", "The remaining notes are on the crystal's structure and ground state.", "Learned potentials relaxed some other structures of this formula and put them higher, and DFT didn't calculate them, so one may still be lower."]}, "run_times": {"this_property": ["r²SCAN single point with electric field gradients, 2 runs (16 atoms, spin-polarised): 52 s (864 k-points) and 58 s (392 k-points) on 16 vCPUs (AMD EPYC).", "r²SCAN single point (16 atoms, 864 k-points, spin-polarised): 53 s on 16 vCPUs (AMD EPYC).", "Together these used 43 vCPU-minutes."]}}